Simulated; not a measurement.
{"formula": "In2Se3", "space_group": "R-3c", "property": "electric field gradients and quadrupole couplings", "method": {"name": "r²SCAN+rVV10", "program": "dft", "known_error": "In our tests on 74 crystals, 83 quadrupole couplings of various elements lay typically 10% from the measured ones, and within 25% four times in five, though small ones can be far off."}, "notes": ["The gradients are for atoms at rest. Vzz is the tensor's principal value of largest size. A coupling is the size of eQVzz/h, for the isotope's tabulated quadrupole moment Q (Stone, IAEA, INDC(NDS)-0833, 2021).", "Spin–orbit coupling is left out, which can move the gradients at and beside In. In our tests it moved some heavy elements' by next to nothing, and Bi's in Bi₂Se₃ by over half."], "caution": "Some of these results are doubtful; see the notes after them.", "structure": {"cell": {"a": 6.906, "c": 18.523}, "sites": [["In", "12c", 0, 0, 0.1454], ["Se", "18e", 0.2989, 0, 0.25]], "relaxed_in": "r²SCAN+rVV10", "starting_structure": "a calculated one from the Open Quantum Materials Database"}, "values": {"sites": {"In": {"Vzz_1e21_V_per_m2": 2.55, "asymmetry": 0.0, "Vzz_axis": "along c", "isotope": "115In", "quadrupole_coupling_size_MHz": 47.5, "highest_NQR_line_MHz": 7.92}, "Se": {"Vzz_1e21_V_per_m2": -11.3, "asymmetry": 0.65}}}, "ground_state": {"method": "r²SCAN+rVV10", "program": "dft", "energy_above_hull_meV_per_atom": 23, "magnetic_order": "none"}, "notes_on_the_results": {"notes": ["By Löwdin's projections, In's p orbital along the axis of Vzz holds 0.52 electrons, and the two across it 0.54 each on average. These counts move charge from anions to cations, so they compare only between sites with like neighbours, and to about 0.03 electron. In our tests an imbalance of under 0.2 electron followed the gradient poorly.", "At Se, a coarser mesh of k-points may change the gradient by up to a quarter, or by 0.04 × 10²¹ V/m² where it is small.", "The remaining notes are on the crystal's structure and ground state.", "The crystal lies 23 meV per atom above another structure of this formula, one built by analogy with a form of In₂S₃, in space group I4_1/amd.", "Another structure of this formula, a measured one (COD 2106380) in space group P6_1, lies 18 meV per atom below the crystal.", "The ground state's bands, in r²SCAN+rVV10, touch or overlap only slightly, and that functional can close a real gap."]}, "run_times": {"this_property": ["r²SCAN+rVV10 single point with electric field gradients, 2 runs (10 atoms): 11 s (9×9×9 k-mesh) and 17 s (12×12×12 k-mesh) on 16 vCPUs (AMD EPYC).", "r²SCAN+rVV10 single point (10 atoms, 7×7×7 k-mesh): 31 s on 4 vCPUs (AMD EPYC).", "Together these used 9.5 vCPU-minutes."]}}